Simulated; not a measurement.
{"series": "Capture at the (0/-1) level of Ge_Al in wurtzite AlN, alone and with a neighbouring defect", "what_changes": "the neighbour", "about": "These values are gathered from the members' own records, and the series may have further members that aren't given here. A pair of members is compared in the methods that have both. The methods disagree on it if two put it in opposite orders, each by more than any stated margin, and it's otherwise too close to tell if one is within that margin. Signs are counted likewise. A percentage is null where the mean size is within the margin. Agreement between methods doesn't show that they're right.", "quantities": [{"quantity": "the level above the valence band, in eV", "methods_and_checks": ["DFT, in supercells of 120 to 224 sites, with the screened hybrid HSE06, r²SCAN with 1/ε∞ of exact exchange (DD-r²SCAN), the middle-range hybrid HISS and plain r²SCAN. Each has its own band edges and its own curves, along the line between the two charges' minima. A small v is a vacancy. HSE06's levels passed their lab check, missing 55 measured ones, mostly in Si, Ge and GaN, by 0.13 eV on average (10% of the gap), while HISS's and r²SCAN's failed it. HSE06's differences within a host missed by 0.14 eV, nearly their own mean size, its only three in oxides were about 0.4 eV too shallow, and no gate oxide or silicon nitride was checked."], "members": [{"member": "Ge_Al", "note": "0 is never the stable charge. Its own record has further notes.", "DD-r²SCAN": 4.85, "HISS": 4.78, "r²SCAN": 3.75}, {"member": "Ge_Al–v_Al", "note": "Its own record has further notes.", "DD-r²SCAN": 2.56, "HISS": 2.5, "r²SCAN": 1.51}, {"member": "Ge_Al–v_N", "note": "-1 is never the stable charge. Its own record has further notes.", "DD-r²SCAN": 5.22, "HISS": 5.32, "r²SCAN": 4.07}, {"member": "Ge_Al–H_i", "note": "-1 is never the stable charge.", "DD-r²SCAN": 6.08, "HISS": 6.18, "r²SCAN": 4.84}, {"member": "Ge_Al–Li_Al", "DD-r²SCAN": 1.89, "HISS": 1.82, "r²SCAN": 0.88}, {"member": "Ge_Al–N_i", "note": "-1 is never the stable charge.", "DD-r²SCAN": 5.35, "HISS": 5.48, "r²SCAN": 4.16}, {"member": "Ge_Al–O_N", "note": "-1 is never the stable charge.", "DD-r²SCAN": 6.02, "HISS": 6.08, "r²SCAN": 4.87}, {"member": "Ge_Al–S_N", "note": "Its own record has further notes.", "DD-r²SCAN": 5.79, "HISS": 5.82, "r²SCAN": 4.66}, {"member": "Ca_Al–Ge_Al", "note": "-1 is never the stable charge.", "DD-r²SCAN": 6.05, "HISS": 6.18, "r²SCAN": 4.84}, {"member": "Ga_Al–Ge_Al", "note": "0 is never the stable charge. Its own record has further notes.", "DD-r²SCAN": 4.83, "HISS": 4.75, "r²SCAN": 3.74}, {"member": "Ge_Al–Ge_Al", "note": "-1 is never the stable charge.", "DD-r²SCAN": 5.95, "HISS": 6.09, "r²SCAN": 4.69}, {"member": "Ge_Al–Zr_Al", "DD-r²SCAN": 4.98, "HISS": 4.99, "r²SCAN": 3.87}, {"member": "Ge_Al–Hf_Al", "DD-r²SCAN": 5.23, "HISS": 5.3, "r²SCAN": 4.12}]}, {"quantity": "the mean of the two charges' relaxation energies, in eV", "methods_and_checks": ["DFT, in supercells of 120 to 224 sites, with the screened hybrid HSE06, r²SCAN with 1/ε∞ of exact exchange (DD-r²SCAN), the middle-range hybrid HISS and plain r²SCAN. Each has its own band edges and its own curves, along the line between the two charges' minima. A small v is a vacancy. These missed their lab check: 20 in HSE06, mostly in GaN, were too large by 0.17 eV on average (53% of their mean), as an offset and not a factor, though changes within a host were good to 28%."], "members": [{"member": "Ge_Al", "note": "0 is never the stable charge. Its own record has further notes.", "DD-r²SCAN": 1.65, "HISS": 1.74, "r²SCAN": 1.46}, {"member": "Ge_Al–v_Al", "note": "Its own record has further notes.", "DD-r²SCAN": 0.78, "HISS": 0.88, "r²SCAN": 0.51}, {"member": "Ge_Al–v_N", "note": "-1 is never the stable charge. Its own record has further notes.", "DD-r²SCAN": 0.82, "HISS": 0.84, "r²SCAN": 0.77}, {"member": "Ge_Al–H_i", "note": "-1 is never the stable charge. HSE06's, DD-r²SCAN's, HISS's and r²SCAN's rest on an extended curve.", "DD-r²SCAN": 1.41, "HISS": 1.46, "r²SCAN": 1.26}, {"member": "Ge_Al–Li_Al", "HISS": 0.99, "r²SCAN": 0.64}, {"member": "Ge_Al–N_i", "note": "-1 is never the stable charge. HSE06's and r²SCAN's rest on an extended curve.", "DD-r²SCAN": 1.53, "r²SCAN": 1.42}, {"member": "Ge_Al–O_N", "note": "-1 is never the stable charge. HSE06's and r²SCAN's rest on an extended curve.", "DD-r²SCAN": 1.23, "HISS": 1.29, "r²SCAN": 1.1}, {"member": "Ge_Al–S_N", "note": "Its own record has further notes.", "HISS": 1.1, "r²SCAN": 0.88}, {"member": "Ca_Al–Ge_Al", "note": "-1 is never the stable charge. HSE06's, DD-r²SCAN's, HISS's and r²SCAN's rest on an extended curve.", "DD-r²SCAN": 1.51, "HISS": 1.54, "r²SCAN": 1.43}, {"member": "Ga_Al–Ge_Al", "note": "0 is never the stable charge. Its own record has further notes.", "DD-r²SCAN": 1.66, "HISS": 1.74, "r²SCAN": 1.46}, {"member": "Ge_Al–Ge_Al", "note": "-1 is never the stable charge. HSE06's and r²SCAN's rest on an extended curve.", "DD-r²SCAN": 1.12, "HISS": 1.14, "r²SCAN": 1.04}, {"member": "Ge_Al–Zr_Al", "DD-r²SCAN": 0.78, "HISS": 0.79, "r²SCAN": 0.73}, {"member": "Ge_Al–Hf_Al", "DD-r²SCAN": 0.8, "HISS": 0.81, "r²SCAN": 0.75}]}, {"quantity": "the classical barrier to capturing an electron, in eV, where the level is in the gap and the curves give one under 2.5", "methods_and_checks": ["DFT, in supercells of 120 to 224 sites, with the screened hybrid HSE06, r²SCAN with 1/ε∞ of exact exchange (DD-r²SCAN), the middle-range hybrid HISS and plain r²SCAN. Each has its own band edges and its own curves, along the line between the two charges' minima. A small v is a vacancy. These missed their lab check: half of 16 in HSE06 were 0.12 to 2.3 eV where the measured activation energy is under 0.09, so a high one doesn't show that the real capture is slow."], "members": [{"member": "Ge_Al", "note": "0 is never the stable charge. Its own record has further notes.", "DD-r²SCAN": 0.01, "HISS": 0.02, "r²SCAN": 0.07}, {"member": "Ge_Al–v_Al", "note": "Its own record has further notes. HSE06's is not found, as the level stops moving. In HSE06 the carrier moves to other atoms on the way to the conduction band, and the curves follow it."}, {"member": "Ge_Al–v_N", "note": "-1 is never the stable charge. Its own record has further notes. HSE06's, DD-r²SCAN's, HISS's and r²SCAN's rest on an extended curve.", "HISS": 0.07, "r²SCAN": 0.0}, {"member": "Ge_Al–H_i", "note": "-1 is never the stable charge. DD-r²SCAN's and r²SCAN's rest on an extended curve."}, {"member": "Ge_Al–Li_Al", "note": "HSE06's is over 2.5."}, {"member": "Ge_Al–N_i", "note": "-1 is never the stable charge.", "DD-r²SCAN": 0.01, "HISS": 0.03, "r²SCAN": 0.09}, {"member": "Ge_Al–O_N", "note": "-1 is never the stable charge.", "DD-r²SCAN": 0.07}, {"member": "Ge_Al–S_N", "note": "Its own record has further notes.", "DD-r²SCAN": 0.02, "HISS": 0.06}, {"member": "Ca_Al–Ge_Al", "note": "-1 is never the stable charge. HSE06's and r²SCAN's rest on an extended curve."}, {"member": "Ga_Al–Ge_Al", "note": "0 is never the stable charge. Its own record has further notes.", "DD-r²SCAN": 0.0, "HISS": 0.02, "r²SCAN": 0.07}, {"member": "Ge_Al–Ge_Al", "note": "-1 is never the stable charge.", "DD-r²SCAN": 0.05}, {"member": "Ge_Al–Zr_Al", "r²SCAN": 0.03}, {"member": "Ge_Al–Hf_Al", "HISS": 0.08, "r²SCAN": 0.0}]}, {"quantity": "the classical barrier to capturing a hole, in eV, where the level is in the gap and the curves give one under 2.5", "methods_and_checks": ["DFT, in supercells of 120 to 224 sites, with the screened hybrid HSE06, r²SCAN with 1/ε∞ of exact exchange (DD-r²SCAN), the middle-range hybrid HISS and plain r²SCAN. Each has its own band edges and its own curves, along the line between the two charges' minima. A small v is a vacancy. These missed their lab check: half of 16 in HSE06 were 0.12 to 2.3 eV where the measured activation energy is under 0.09, so a high one doesn't show that the real capture is slow."], "members": [{"member": "Ge_Al", "note": "0 is never the stable charge. Its own record has further notes. HSE06's is over 2.5."}, {"member": "Ge_Al–v_Al", "note": "Its own record has further notes. HSE06's, DD-r²SCAN's, HISS's and r²SCAN's rest on an extended curve."}, {"member": "Ge_Al–v_N", "note": "-1 is never the stable charge. Its own record has further notes. HSE06's is over 2.5."}, {"member": "Ge_Al–H_i", "note": "-1 is never the stable charge. HSE06's is over 2.5."}, {"member": "Ge_Al–Li_Al", "note": "HSE06's, DD-r²SCAN's, HISS's and r²SCAN's rest on an extended curve.", "r²SCAN": 0.09}, {"member": "Ge_Al–N_i", "note": "-1 is never the stable charge. HSE06's is over 2.5."}, {"member": "Ge_Al–O_N", "note": "-1 is never the stable charge. HSE06's is over 2.5."}, {"member": "Ge_Al–S_N", "note": "Its own record has further notes. HSE06's is over 2.5."}, {"member": "Ca_Al–Ge_Al", "note": "-1 is never the stable charge. HSE06's is over 2.5."}, {"member": "Ga_Al–Ge_Al", "note": "0 is never the stable charge. Its own record has further notes. HSE06's is over 2.5."}, {"member": "Ge_Al–Ge_Al", "note": "-1 is never the stable charge. HSE06's is over 2.5."}, {"member": "Ge_Al–Zr_Al", "note": "HSE06's is over 2.5."}, {"member": "Ge_Al–Hf_Al", "note": "HSE06's is over 2.5."}]}]}